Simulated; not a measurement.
{"step": "ZrI4* + H* → ZrI3* + HI*", "face": "ZrSi₂(021)", "about": "Part of a network of reactions for the thermal atomic layer deposition of ZrSi2 on itself. The slab was cut from the crystal at rev-vdW-DF2's lattice (a = 3.698, b = 14.789, c = 3.674 Å), and is 8.9 Å thick, with its lowest 56% of atoms held and Si outermost. In rev-vdW-DF2 it had the lowest surface energy, by only 2.8%, of 36 endings of 9 low-index faces that aren't polar, each in its smallest cell, at chemical potentials midway between those of the film's equilibria with its two neighbouring solids. In rev-vdW-DF2's tests of this slab with Cl, CO and an adatom, a finer k-mesh than the energies' moved an energy of adsorption by up to 0.02 eV (1.3%), a wider cell (where the site was the same) by 0.03 eV (2.3%), and more held layers by 0.10 eV (7.1%), where the percentages are of those energies' mean size. By rev-vdW-DF2's static energies this ending would take up more Si even at the film's Si-poor limit, so a lone fragment here binds to a face that would probably be partly covered.", "method": "Plane-wave PAW DFT in our DFT code. rev-vdW-DF2 made the structures and vibrations, from starts that learned potentials proposed, and r²SCAN+rVV10, optB88-vdW and RPBE are single points on those structures. optB88-vdW is close kin to rev-vdW-DF2, so their agreement shows little, and RPBE has no dispersion, so it binds large fragments too weakly. A star marks what is adsorbed. Each fragment is alone in its cell on a clean face, where a film that grows is crowded and rough. Energies are electronic, with no zero-point energy unless they say so. The slab is Zr18Si36, with its lowest 30 atoms held, in a cell of 0.92 nm² by 27.5 Å, with a dipole correction. Its k-mesh is 2×2 shifted for structures and 3×3 for energies, which are extrapolated from a Gaussian smearing of 0.2 eV. Each energy had a search for lower electronic states. rev-vdW-DF2's also tested for a magnet, and the other methods have spin only where it found one. Wavenumbers are with the slab held still, so by the reduced mass the stretch of a bond to one of its atoms is too low, by up to about half where that atom is much the lighter. Reactants and products are each at their lowest found, and apart, from runs that aren't among those timed here. For a metal complex that any cycle doses, a whole silane, H2, O2, O3 and N2O, that is only among the forms in which it lands from the gas. Atoms count as bonded within 1.22 times the sum of their covalent radii plus 0.1 Å, and hollows of different stacking aren't told apart.", "search": "The learned potential PET-MAD began 36 scans and 80 guesses with the bonds half made, and refined the lowest, which it also tried at 24 other places. Another learned potential climbed from 32 copies of the lowest tops. DFT tried 2 of the lowest paths, and a lower one may exist. Moves between sites and conformers are taken to be faster than the step. One calculator jumped between all these structures, which is the likely cause of any warning on its trajectory's energy.", "known_errors": ["Against 15 barriers of small molecules on Ru, Rh, Ir and NiAl, derived from measurements (three are those of functionals that match molecular beams, one of them RPBE), the mean absolute error was 0.41 eV (46% of the mean size) in rev-vdW-DF2, 0.50 (55%) in r²SCAN+rVV10, 0.35 (39%) in optB88-vdW and 0.16 (18%) in RPBE. On average rev-vdW-DF2 put the 7 from the gas 0.56 eV (77%) too low, the 5 splittings on the surface 0.29 eV (31%) too low and the 3 recombinations 0.28 eV (22%) too high. In rev-vdW-DF2, 29 differences between them of over 0.2 eV (0.87 on average) were 58% off, and 86% had the right sign. So rev-vdW-DF2 missed our pass mark (0.2 eV and 25%, with differences under 50% off and 85% right in sign). RPBE met it. Trends between faces are barely tested. No measured case had a halogen, a precursor or a large ligand, or was on Mo or a silicide.", "In all 26 whole reactions that were checked against tabulated enthalpies (of metal halides, carbonyls and RuO₄), all four methods put the way from the gaseous precursor to the film too far uphill, by a mean 1.6 to 1.9 eV a molecule (47% to 57% of the mean size). Their spread doesn't show this error, and how it's shared among the steps is unknown.", "A random 162 steps were searched again on PET-MAD alone, about three times as hard and from another seed. In rev-vdW-DF2 its top was over 0.1 eV lower (about 14% of a typical barrier) in 24, and that much higher in 11. Only 10 of the lower ones were converged saddles that lead to the products, and those were at most 0.5 eV lower.", "As a test of the program alone, VASP made r²SCAN+rVV10 single points on the same structures for 1099 steps of smaller fragments without spin. Its barriers differed from our DFT code's by a mean 0.004 eV (0.6% of their mean size), and by at most 0.03."], "outcome": "The top is a saddle that was converged on DFT's forces, with a negative curvature along its mode. DFT relaxations from its two sides gave the structures before and after it. Those could stop at 0.05 eV/Å, so either may be a shelf and no true minimum. The saddle's mode hardly changes the reacting Zr–I or I–H distance, so it's mainly another motion, such as a turn, a slide or an approach to the slab.", "top_above_the_reactants_eV": {"rev-vdW-DF2": 1.87, "r²SCAN+rVV10": 1.99, "optB88-vdW": 1.88, "RPBE": 1.76, "range": "0.23 eV, 12% of their mean size (0.12 eV without RPBE)"}, "reaction_energy_eV": {"rev-vdW-DF2": 1.02, "r²SCAN+rVV10": 1.27, "optB88-vdW": 1.13, "RPBE": 1.21, "range": "0.25 eV, 22% of their mean size (0.25 eV without RPBE)", "signs": "agree"}, "rates": {"about": "By transition-state theory, at kT/h over the highest in free energy of the top and the two sides, with no tunnelling, diffusion or count of equivalent paths. Where two fragments meet, a constant is per site, and is to be multiplied by both coverages. The adsorbate's atoms vibrate harmonically on a rigid slab, with imaginary modes and those under 50 cm⁻¹ raised to that, which understates the entropy of what is loosely bound.", "°C": [200, 300, 400], "forward": {"rev-vdW-DF2_zero_point_change_to_the_top_eV": -0.04, "rev-vdW-DF2_prefactor_over_the_top_at_300_°C_per_s": "3.1e+13", "log10_rate_constant_per_s": {"rev-vdW-DF2": [-6.1, -2.6, -0.1], "r²SCAN+rVV10": [-7.4, -3.7, -1.1], "optB88-vdW": [-6.2, -2.7, -0.2], "RPBE": [-4.9, -1.6, 0.7], "range": [2.5, 2.1, 1.8], "range_without_RPBE": [1.3, 1.1, 1.0]}}, "backward": {"rev-vdW-DF2_zero_point_change_to_the_top_eV": -0.02, "rev-vdW-DF2_prefactor_over_the_top_at_300_°C_per_s": "1.2e+13", "log10_rate_constant_per_s": {"rev-vdW-DF2": [4.2, 5.8, 6.9], "r²SCAN+rVV10": [5.5, 6.9, 7.8], "optB88-vdW": [5.2, 6.6, 7.6], "RPBE": [7.4, 8.4, 9.2], "range": [3.2, 2.6, 2.3], "range_without_RPBE": [1.3, 1.1, 0.9]}}}, "in_rev-vdW-DF2": {"apart": {"ZrI4*": "Zr to 2 Si and 2 Zr; I to 1 Si and 1 Zr; I to 1 Zr", "H*": "H to 1 Si and 1 Zr", "ZrI3*": "Zr to 3 Si and 3 Zr; I to 1 Zr (×3)", "HI*": "I to 1 Zr"}, "along_the_path": {"before": {"eV_against_the_top_on_the_structures_mesh": -1.85, "parting_Zr1–I5_Å": 2.79, "forming_I5–H6_Å": 4.32, "bonded": "Zr to 2 Si and 2 Zr; I to 1 Zr; I to 1 Si and 1 Zr; H to 1 Si and 1 Zr"}, "top": {"eV_against_the_top_on_the_structures_mesh": 0.0, "parting_Zr1–I5_Å": 4.26, "forming_I5–H6_Å": 1.64, "bonded": "Zr to 2 Si and 2 Zr; I to 1 Zr; I to 1 Si and 1 Zr"}, "after": {"eV_against_the_top_on_the_structures_mesh": -0.15, "parting_Zr1–I5_Å": 4.53, "forming_I5–H6_Å": 1.67, "bonded": "Zr to 2 Si and 2 Zr; I to 1 Zr (×2); I to 1 Si and 1 Zr"}}, "at_the_top": {"bonds_to_the_slab_Å": {"Zr1–Si(s)": [2.58, 2.65], "Zr1–Zr(s)": [3.25, 3.53], "I2–Zr(s)": [3.23], "I3–Si(s)": [2.72], "I3–Zr(s)": [3.12]}, "own_bonds_Å": {"Zr1–I2": 2.81, "Zr1–I3": 3.05, "Zr1–I4": 2.79, "I5–H6": 1.64}, "bader_charge_e": 0.07, "bader_charges_e": {"Zr1": 1.5, "I2": -0.44, "I3": -0.45, "I4": -0.54, "I5": 0.04, "H6": -0.04}, "work_function_eV": {"clean": 4.95, "with_it": 5.08}, "d_band_centre_of_the_bonded_atoms_when_clean_eV": 1.3, "largest_move_of_a_slab_atom_Å": 0.35, "wavenumbers_cm-1": "88i 12 18 24 27 34 50 53 64 70 84 96 106 149 160 179 226 2121", "structure_Å": "Zr1 0.00 0.00 1.74; I2 -2.38 1.49 1.93; I3 2.53 -1.70 1.66; I4 0.77 0.43 4.38; I5 -0.83 -3.94 3.13; H6 0.70 -3.72 2.61; Zr(s) -1.66 1.05 -1.19; Zr(s) 1.29 -0.93 -1.10; Si(s) -1.33 -1.52 0.03; Si(s) 0.85 1.74 0.03; Si(s) 3.59 -2.48 -0.73"}}, "run_times": ["a search for a fragment's poses with the learned potential PET-MAD (59 atoms): 774 s on 16 vCPUs (AMD EPYC).", "a search for a step's saddles with the learned potential PET-MAD (60 atoms): 1,556 s on 16 vCPUs (AMD EPYC).", "rev-vdW-DF2 search for a saddle and its ends in our DFT code, with the learned potential PET-MAD choosing the steps, 2 runs (60 atoms): 257 to 992 s each on 16 vCPUs (AMD EPYC, Intel Xeon).", "rev-vdW-DF2 relaxation of a slab in our DFT code (54 atoms): 18 s on 16 vCPUs (AMD EPYC).", "rev-vdW-DF2 single point on a slab in our DFT code, with a search for lower electronic states, 3 runs (54 to 60 atoms): 10 to 333 s each on 16 vCPUs (AMD EPYC, Intel Xeon).", "r²SCAN+rVV10 single point on a slab in our DFT code, with a search for lower electronic states, 2 runs (54 to 60 atoms): 90 to 227 s each on 16 vCPUs (AMD EPYC, Intel Xeon).", "optB88-vdW single point on a slab in our DFT code, with a search for lower electronic states, 2 runs (54 to 60 atoms): 22 to 75 s each on 16 vCPUs (AMD EPYC, Intel Xeon).", "RPBE single point on a slab in our DFT code, with a search for lower electronic states, 2 runs (54 to 60 atoms): 42 to 82 s each on 16 vCPUs (Intel Xeon).", "searches for saddles and their ends with a learned potential, and not DFT (60 atoms): 24 s on one shared H100.", "rev-vdW-DF2 force constants of an adsorbate by finite differences in our DFT code (60 atoms): 287 s on 16 vCPUs (AMD EPYC)."]}